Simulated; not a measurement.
{"formula": "CaMg(CO3)2", "space_group": "R-3", "property": "point defect", "of": {"defect": "Mg on Ca's site"}, "method": {"name": "r²SCAN supercell at one k-point, searched from several starting structures in PBEsol, corrected for its size, and set against HSE06's band edges", "program": "VASP 6.6.1, with our DFT code for the band edges and the permittivity, and pydefect 0.10.1 for the correction", "known_error": "This sort of defect wasn't checked systematically, but donors' levels deeper than 0.1 eV were 0.4 eV from measured ones on average, and anion vacancies' 0.6 eV; formation energies were 0.5 eV off for Schottky and Frenkel pairs, nearly all in halides, and a like calculation of neutral oxygen vacancies was 0.8 eV off."}, "notes": ["Charges from +2 to −2 were calculated, in a supercell of 80 atoms whose images lie 9.6 Å apart. There, at one mean-value k-point, away from Γ, VASP relaxed 13 defect structures with PBEsol, and then, with r²SCAN, the best at each charge that the defect held. A relaxation stops, often at its first step in the second functional, once it is predicted to gain under 4 meV more in the first or 8 meV in the second, and that gain is counted. One that runs out of steps may have up to 50 meV left. The size correction (after Kumagai and Oba) uses a static permittivity of 6.4 to 8.0 by axis.", "The remaining notes are on the crystal's structure and ground state.", "The gap in r²SCAN is typically 20 to 30% too narrow, by our tests."], "caution": "Some of these results are doubtful; see the notes after them.", "values": {"stable_charges": null, "transition_levels": null, "formation_energy_with_fermi_level_at_valence_band_top_eV": null, "formation_energy_with_fermi_level_in_mid_gap_eV": null}, "structure": {"cell": {"a": 4.81, "c": 15.937}, "sites": [["Ca", "3a", 0, 0, 0], ["Mg", "3b", 0, 0, 0.5], ["C", "6c", 0, 0, 0.2427], ["O", "18f", 0.0342, 0.2826, 0.2437]], "relaxed_in": "r²SCAN", "starting_structure": "a measured one from the Crystallography Open Database"}, "ground_state": {"method": "r²SCAN", "program": "our DFT code", "energy_above_hull_meV_per_atom": 0, "magnetic_order": "none"}, "notes_on_the_results": {"notes": ["The band edges are HSE06's, by our DFT code, 7.2 eV apart. Aligned by the mean electrostatic potential, HSE06's valence-band top lies 0.92 eV below r²SCAN's, and its conduction-band bottom 0.47 eV above r²SCAN's, whose gap is 5.83 eV with the supercell's settings. Unless it is said below, a deep level stays put while those edges move, so its depth changes by that edge's shift.", "The defect's levels aren't settled, since at a charge of +2 a run didn't finish or didn't settle.", "The study goes on without counting those runs of the defect, so none of the numbers below is settled. That leaves no calculated state at a charge of +2, though one there may be stable. It may lie far lower, so any formation energy below may be far too high, and any charge beyond those that were calculated is a guess. As the Fermi level rises through the gap, the defect's charge goes from +1 to 0, then −1, then −2. (+1/0) lies 1.10 eV above the valence-band top and 6.11 eV below the conduction-band bottom: its hole traps itself on and around one O (one with 1 C and 2 Mg neighbours). That comes from the closed shell's own orbital, counted from the band edge, which avoids the self-interaction that spreads such a carrier. This level moves with that edge, so HSE06's shift is no part of its depth. This study doesn't try the perfect crystal, which may trap a hole as deeply by itself. (0/−1) lies 6.44 eV above the valence-band top and 0.77 eV below the conduction-band bottom. (−1/−2) lies 6.52 eV above the valence-band top and 0.70 eV below the conduction-band bottom.", "At a charge of 0, it has 6 O at 2.22 Å, where Ca had 6 O at 2.38 Å. At a charge of −1, with one unpaired electron and 59% of the atoms' spin on one C, it has 6 O at 2.07 to 2.35 Å, where Ca had 6 O at 2.38 Å. At a charge of −2, it has 5 O at 2.01 to 2.33 Å, where Ca had 6 O at 2.38 Å (of which 1 O is now 2.58 Å away), and lies 0.4 Å off the site. At a charge of +1 the defect has the trapped hole. 46% of its orbital is on one O, with 48% in all on two more O nearby. The first O's bond to C, of 1.30 Å, hardly changes, and its 2 bonds to Mg, of 2.16 to 2.22 Å, lengthen by between 0.11 and 0.35 Å.", "Formation energy, not settled: 0.45 eV with the Fermi level in mid-gap (−0.65 eV at the valence-band top and −1.02 eV at the conduction-band bottom), under the conditions of growth that favour the defect most, with chemical potentials, counted from the elements at 0 K, of −3.39 eV for Mg and −4.57 eV for Ca, in equilibrium with solid MgCO₃ from the Materials Project. Under the conditions that favour it least, it costs 0.12 eV more. Where the energy is below zero, the defect would form until it had moved the Fermi level.", "At a charge of +1 the defect can capture an electron from the conduction-band bottom, which frees 6.11 eV. Its luminescence isn't settled, since its levels aren't, so these numbers are only for information. The atoms then move, by 2.5 amu^½ Å in mass-weighted distance, and give 1.42 eV to phonons, so the emission peaks at 4.70 eV. Of that relaxation, 0.47 eV is the correction for the cell's size, mostly for the ions' polarisation beyond it. The motion and its forces are only those within the cell. By the forces that set off that motion, the phonons' mean energy is 87 meV, and so the Huang–Rhys factor is 16. That makes the band 0.83 eV wide at half its height in the cold, and 0.86 eV at 300 K. The two states' parabolas cross 3.9 eV up, which is the classical barrier to capture without light. Any error in HSE06's gap passes into these energies.", "At a charge of +2 at least one starting structure didn't settle, or rearranged the whole cell, and is left out.", "An electron that might trap itself beside it wasn't sought. This Mg has its usual valence at a charge of 0, so at −2 the last electrons may be trapped on the host's atoms beside it. Places off the site weren't searched at a charge of 0, and so small an ion may lie lower at one. Only the nearest neighbours are listed, so longer bonds may be left out."]}, "run_times": {"this_property": ["Our DFT code, r²SCAN single point (10 atoms, 98 k-points): 5 s on 4 vCPUs (AMD EPYC).", "Our DFT code, HSE06 single point with band energies (10 atoms, 4×4×4 k-mesh, bands at 3 k-points): 19 s on 16 vCPUs (AMD EPYC).", "Our DFT code, r²SCAN single point with band energies (10 atoms, 196 k-points, bands at 4 k-points): 6 s on 4 vCPUs (AMD EPYC).", "Our DFT code, r²SCAN DFPT Γ-point phonons, permittivity and Born charges with their ground state (10 atoms, 98 k-points, further k-points of its own for the field's response): 12 s on 16 vCPUs (AMD EPYC).", "pydefect, finite-size charge corrections, 16 runs: 2 to 5 s each on 4 vCPUs, summing to 46 s.", "Its runs, timed or not, include those on the perfect crystal, and any on an element, but not those behind its hull of competing phases."]}}